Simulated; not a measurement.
{"formula": "Cu14AlSi", "space_group": "Amm2", "property": "plasma frequency and Fermi velocity", "method": {"name": "r²SCAN", "program": "The DFT code and BoltzTraP2 26.3.1", "known_error": "In our tests on 28 metals, its plasma frequencies missed the measured ones by 13% in the median and were mostly too high, most of all in the magnets Fe and FeSn, at 1.7 and 2.6 times the measured."}, "notes": ["BoltzTraP2 interpolated the bands from 3376 irreducible k-points. The sums over the Fermi surface are at 300 K, without spin–orbit coupling. The plasma frequency is Drude's, unscreened. All electrons are taken to have one mean free path λ, which isn't calculated. Correlations that make electrons heavier are left out."], "values": {"plasma_frequency_eV": 6.09, "rms_fermi_velocity_1e5_m_per_s": 7.38, "resistivity_times_mean_free_path_1e-16_ohm_m2": 10.6, "lowest_plasma_frequency_eV": 5.79, "highest_plasma_frequency_eV": 6.54, "resistivity_times_mean_free_path_along_best_axis_1e-16_ohm_m2": 9.94, "resistivity_times_mean_free_path_along_worst_axis_1e-16_ohm_m2": 11.3}, "structure": {"cell": {"a": 8.262, "b": 5.185, "c": 8.716}, "sites": [["Cu", "2a", 0, 0, 0], ["Cu", "2a", 0, 0, 0.4996], ["Cu", "4c", 0.2454, 0, 0.6716], ["Cu", "4c", 0.2507, 0, 0.1716], ["Cu", "4d", 0, 0.2485, 0.2501], ["Cu", "4e", 0.5, 0.2481, 0.5931], ["Cu", "8f", 0.25, 0.2487, 0.4211], ["Al", "2b", 0.5, 0, 0.8427], ["Si", "2b", 0.5, 0, 0.3441]], "relaxed_in": "r²SCAN", "starting_structure": "a calculated one from the Alexandria database"}, "ground_state": {"method": "r²SCAN", "program": "dft", "energy_above_hull_meV_per_atom": 37, "magnetic_order": "none"}, "notes_on_the_results": {"notes": ["The plasma frequency is 6.54 eV along a, 5.92 along b and 5.79 along c, with a root mean square of 6.09. On their own k-mesh, these sums have 0.30 states per eV and atom at the Fermi level.", "The resistivity times λ is 9.94 × 10⁻¹⁶ Ω m² along a, 10.6 along b and 11.3 along c, with a harmonic mean of 10.6."]}, "run_times": {"this_property": ["r²SCAN single point with band energies, 17 runs (16 atoms, 256 k-points): from 30 s (bands at 78 k-points) to 2.0 min (bands at 482 k-points) on 16 vCPUs, summing to 19 min.", "BoltzTraP2, band interpolation and Boltzmann transport, 4 runs (16 atoms, 5 bands): from 7 s (78 irreducible k-points) to 16 s (1,248 irreducible k-points) on 4 vCPUs (Intel Xeon), summing to 45 s.", "BoltzTraP2, band interpolation and Boltzmann transport (16 atoms, 5 bands, 3,376 irreducible k-points): 41 s on 32 vCPUs (Intel Xeon).", "Together these used 5.4 vCPU-hours."]}}